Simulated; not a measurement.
{"material": "amorphous Ho₀.₇Ta₀.₃O₁.₈ on GaN", "family": "amorphous insulators on GaN and silicon carbide", "design": {"channel": "GaN", "host": "Ho", "guest": "Ta", "share": 0.3, "nitrogen": 0}, "what": "one periodic stack of partly crystallised Ho₀.₇Ta₀.₃O₁.₈ and GaN(0001), with two interfaces", "formula": "Ga120Ho25Ta11H18N120O74", "method": "Quenched from the melt with the learned potential PET-MAD, and partly relaxed in r²SCAN (our DFT code) with the channel's inner planes held. The barriers use this stack's line-up, HSE06 edges for the channel, and dielectric-dependent PBE0 edges for the vibrating glass. The channel is two mirrored halves, whose backs are capped with hydrogen and face each other across a gap.", "check_against_measurements": {"summary": "Barriers for holes were compared with 18 photoemission values from three groups, mostly of simple oxides on GaN. A change of insulator within one group's values was 0.63 eV off, against 1.03 eV for predicting no change, but among the metal oxides alone it was hardly better than predicting no change. Barriers for electrons failed the same check (1.6 eV off, no better than no change), and oxynitrides, the interface's own dipole and the other properties are unchecked.", "properties": {"barrier for holes": {"bar": "missed, with an error in a change of 0.63 eV, where 0.5 was allowed and predicting no change gives 1.03", "least_change_taken_as_resolved": "0.65 eV"}}, "failed": {"barrier for electrons": "an error in a change of 1.63 eV, against a bar of 0.50 and 1.60 for predicting no change"}}, "known_limit": "Against 12 measured cases on GaN and SiC, ten of this method's conduction edges were within about 0.8 eV, as often high as low. MgO's was about 3 eV too low, and that of an oxide of Al and Ti 1.5 eV too high. So a change in the barrier for electrons between insulators was no better than predicting none. Where our DFT code holds a lanthanide's 4f shell in the core, it uses pslibrary's PAW files with an added f projector. That projector was set by agreement with VASP, so a repeat in VASP isn't wholly independent.", "caveats": ["The learned potential treated Ho as Y. DFT has Ho with its 4f shell in the core, so the edges leave out any 4f levels.", "By our own rule, a cell is partly crystallised if its cations' strongest Bragg peak is over half a perfect crystal's. Glassy ones have 0.15 to 0.4 of it, and some lie between.", "The hybrid's gaps of these glasses can miss those of real films by about 2 eV either way. Silica's is 9.9 eV against a measured 8.9 (Afanas'ev and Stesmans, 2000), and MgO's barriers on GaN are 2.3 eV for holes and 0.1 for electrons, against a measured 1.2 and 2.8 (Supardan and colleagues, 2019)."], "quench_ps": 13.8, "partly_crystallised": true, "strongest_bragg_peak_of_the_cations": 0.668, "barriers_ev": {"electrons": 1.747, "holes": 1.148}, "r2scan_gap_at_one_k_point_ev": 2.393, "largest_force_left_ev_angstrom": 0.086, "structure_from_learned_potential": {"lattice_angstrom": [[9.567, 5.524, 0.0], [-9.567, 5.524, 0.0], [0.0, 0.0, 45.21]], "sites_fractional": [["Ga", 0.0045, 0.5019, 0.6203], ["Ga", 0.1672, 0.832, 0.6223], ["Ga", 0.997, 0.9939, 0.622], ["Ga", 0.167, 0.3335, 0.6182], ["Ga", 0.3373, 0.6736, 0.6195], ["Ga", 0.3302, 0.1641, 0.6197], ["Ga", 0.4945, 0.4962, 0.6201], ["Ga", 0.664, 0.8303, 0.6211], ["Ga", 0.5091, 0.0019, 0.6207], ["Ga", 0.6596, 0.3296, 0.6205], ["Ga", 0.8248, 0.66, 0.6215], ["Ga", 0.8371, 0.1754, 0.621], ["N", 0.1676, 0.669, 0.606], ["N", 0.3363, 0.9988, 0.6077], ["N", 0.1626, 0.1614, 0.6063], ["N", 0.334, 0.5034, 0.6058], ["N", 0.5047, 0.8354, 0.6054], ["N", 0.4962, 0.3315, 0.606], ["N", 0.6628, 0.6644, 0.6065], ["N", 0.8317, 0.0007, 0.6086], ["N", 0.6688, 0.1702, 0.606], ["N", 0.831, 0.4964, 0.6079], ["N", 0.9962, 0.8267, 0.6076], ["N", 0.0016, 0.3358, 0.6052], ["Ga", 0.1667, 0.6672, 0.5631], ["Ga", 0.3337, 0.9992, 0.5638], ["Ga", 0.1658, 0.1654, 0.5631], ["Ga", 0.3338, 0.5009, 0.5629], ["Ga", 0.5009, 0.8337, 0.5628], ["Ga", 0.4997, 0.3332, 0.5629], ["Ga", 0.6664, 0.6667, 0.5632], ["Ga", 0.8331, 0.0002, 0.5641], ["Ga", 0.667, 0.1671, 0.5631], ["Ga", 0.8331, 0.4996, 0.5638], ["Ga", 0.9997, 0.8323, 0.564], ["Ga", 0.9998, 0.3336, 0.5627], ["N", 0.0, 0.5, 0.549], ["N", 0.1667, 0.8333, 0.549], ["N", 0.0, 0.0, 0.549], ["N", 0.1667, 0.3333, 0.549], ["N", 0.3333, 0.6667, 0.549], ["N", 0.3333, 0.1667, 0.549], ["N", 0.5, 0.5, 0.549], ["N", 0.6667, 0.8333, 0.549], ["N", 0.5, 0.0, 0.549], ["N", 0.6667, 0.3333, 0.549], ["N", 0.8333, 0.6667, 0.549], ["N", 0.8333, 0.1667, 0.549], ["Ga", 0.0, 0.5, 0.5057], ["Ga", 0.1667, 0.8333, 0.5057], ["Ga", 0.0, 0.0, 0.5057], ["Ga", 0.1667, 0.3333, 0.5057], ["Ga", 0.3333, 0.6667, 0.5057], ["Ga", 0.3333, 0.1667, 0.5057], ["Ga", 0.5, 0.5, 0.5057], ["Ga", 0.6667, 0.8333, 0.5057], ["Ga", 0.5, 0.0, 0.5057], ["Ga", 0.6667, 0.3333, 0.5057], ["Ga", 0.8333, 0.6667, 0.5057], ["Ga", 0.8333, 0.1667, 0.5057], ["N", 0.1667, 0.6667, 0.4916], ["N", 0.3333, 1.0, 0.4916], ["N", 0.1667, 0.1667, 0.4916], ["N", 0.3333, 0.5, 0.4916], ["N", 0.5, 0.8333, 0.4916], ["N", 0.5, 0.3333, 0.4916], ["N", 0.6667, 0.6667, 0.4916], ["N", 0.8333, 1.0, 0.4916], ["N", 0.6667, 0.1667, 0.4916], ["N", 0.8333, 0.5, 0.4916], ["N", 0.0, 0.8333, 0.4916], ["N", 1.0, 0.3333, 0.4916], ["Ga", 0.1667, 0.6667, 0.4483], ["Ga", 0.3333, 1.0, 0.4483], ["Ga", 0.1667, 0.1667, 0.4483], ["Ga", 0.3333, 0.5, 0.4483], ["Ga", 0.5, 0.8333, 0.4483], ["Ga", 0.5, 0.3333, 0.4483], ["Ga", 0.6667, 0.6667, 0.4483], ["Ga", 0.8333, 1.0, 0.4483], ["Ga", 0.6667, 0.1667, 0.4483], ["Ga", 0.8333, 0.5, 0.4483], ["Ga", 0.0, 0.8333, 0.4483], ["Ga", 1.0, 0.3333, 0.4483], ["N", 0.0, 0.5, 0.4341], ["N", 0.1667, 0.8333, 0.4341], ["N", 0.0, 0.0, 0.4341], ["N", 0.1667, 0.3333, 0.4341], ["N", 0.3333, 0.6667, 0.4341], ["N", 0.3333, 0.1667, 0.4341], ["N", 0.5, 0.5, 0.4341], ["N", 0.6667, 0.8333, 0.4341], ["N", 0.5, 0.0, 0.4341], ["N", 0.6667, 0.3333, 0.4341], ["N", 0.8333, 0.6667, 0.4341], ["N", 0.8333, 0.1667, 0.4341], ["Ga", 0.0, 0.5, 0.3908], ["Ga", 0.1667, 0.8333, 0.3908], ["Ga", 0.0, 0.0, 0.3908], ["Ga", 0.1667, 0.3333, 0.3908], ["Ga", 0.3333, 0.6667, 0.3908], ["Ga", 0.3333, 0.1667, 0.3908], ["Ga", 0.5, 0.5, 0.3908], ["Ga", 0.6667, 0.8333, 0.3908], ["Ga", 0.5, 0.0, 0.3908], ["Ga", 0.6667, 0.3333, 0.3908], ["Ga", 0.8333, 0.6667, 0.3908], ["Ga", 0.8333, 0.1667, 0.3908], ["N", 0.1667, 0.6667, 0.3767], ["N", 0.3333, 1.0, 0.3767], ["N", 0.1667, 0.1667, 0.3767], ["N", 0.3333, 0.5, 0.3767], ["N", 0.5, 0.8333, 0.3767], ["N", 0.5, 0.3333, 0.3767], ["N", 0.6667, 0.6667, 0.3767], ["N", 0.8333, 1.0, 0.3767], ["N", 0.6667, 0.1667, 0.3767], ["N", 0.8333, 0.5, 0.3767], ["N", 0.0, 0.8333, 0.3767], ["N", 1.0, 0.3333, 0.3767], ["H", 0.3333, 1.0, 0.3541], ["H", 0.1667, 0.1667, 0.3541], ["H", 0.3333, 0.5, 0.3541], ["H", 0.5, 0.8333, 0.3541], ["H", 0.6667, 0.6667, 0.3541], ["H", 0.6667, 0.1667, 0.3541], ["H", 0.8333, 0.5, 0.3541], ["H", 0.0, 0.8333, 0.3541], ["H", 1.0, 0.3333, 0.3541], ["Ga", 0.0029, 0.4988, 0.9997], ["Ga", 0.1602, 0.8278, 0.9999], ["Ga", 0.0038, 0.0, 0.9986], ["Ga", 0.166, 0.3283, 0.9979], ["Ga", 0.3347, 0.6791, 0.9994], ["Ga", 0.3378, 0.1681, 0.0002], ["Ga", 0.4976, 0.4966, 0.0009], ["Ga", 0.6609, 0.8295, 0.0026], ["Ga", 0.4974, 0.0008, 0.0], ["Ga", 0.667, 0.3346, 0.0007], ["Ga", 0.8276, 0.6665, 0.9992], ["Ga", 0.8305, 0.1654, 0.9992], ["N", 0.1643, 0.6657, 0.0151], ["N", 0.3286, 0.9975, 0.0138], ["N", 0.169, 0.1664, 0.0138], ["N", 0.3306, 0.5032, 0.0117], ["N", 0.4996, 0.8376, 0.0156], ["N", 0.5007, 0.3333, 0.0153], ["N", 0.6627, 0.6636, 0.0152], ["N", 0.834, 0.9981, 0.0126], ["N", 0.6647, 0.1669, 0.0143], ["N", 0.8352, 0.5027, 0.0131], ["N", 0.9952, 0.8312, 0.0137], ["N", 0.0002, 0.3284, 0.0137], ["Ga", 0.1664, 0.6665, 0.0576], ["Ga", 0.3327, 0.9996, 0.0571], ["Ga", 0.1671, 0.1669, 0.057], ["Ga", 0.3324, 0.5005, 0.0564], ["Ga", 0.4994, 0.8338, 0.0581], ["Ga", 0.5002, 0.3331, 0.0579], ["Ga", 0.6666, 0.6659, 0.0579], ["Ga", 0.8343, 0.0004, 0.0568], ["Ga", 0.6664, 0.1665, 0.0573], ["Ga", 0.8341, 0.5008, 0.0569], ["Ga", 0.9995, 0.8332, 0.057], ["Ga", 0.0004, 0.3326, 0.0569], ["N", 0.0, 0.5, 0.0716], ["N", 0.1667, 0.8333, 0.0716], ["N", 0.0, 0.0, 0.0716], ["N", 0.1667, 0.3333, 0.0716], ["N", 0.3333, 0.6667, 0.0716], ["N", 0.3333, 0.1667, 0.0716], ["N", 0.5, 0.5, 0.0716], ["N", 0.6667, 0.8333, 0.0716], ["N", 0.5, 0.0, 0.0716], ["N", 0.6667, 0.3333, 0.0716], ["N", 0.8333, 0.6667, 0.0716], ["N", 0.8333, 0.1667, 0.0716], ["Ga", 0.0, 0.5, 0.1149], ["Ga", 0.1667, 0.8333, 0.1149], ["Ga", 0.0, 0.0, 0.1149], ["Ga", 0.1667, 0.3333, 0.1149], ["Ga", 0.3333, 0.6667, 0.1149], ["Ga", 0.3333, 0.1667, 0.1149], ["Ga", 0.5, 0.5, 0.1149], ["Ga", 0.6667, 0.8333, 0.1149], ["Ga", 0.5, 0.0, 0.1149], ["Ga", 0.6667, 0.3333, 0.1149], ["Ga", 0.8333, 0.6667, 0.1149], ["Ga", 0.8333, 0.1667, 0.1149], ["N", 0.1667, 0.6667, 0.1291], ["N", 0.3333, 1.0, 0.1291], ["N", 0.1667, 0.1667, 0.1291], ["N", 0.3333, 0.5, 0.1291], ["N", 0.5, 0.8333, 0.1291], ["N", 0.5, 0.3333, 0.1291], ["N", 0.6667, 0.6667, 0.1291], ["N", 0.8333, 1.0, 0.1291], ["N", 0.6667, 0.1667, 0.1291], ["N", 0.8333, 0.5, 0.1291], ["N", 0.0, 0.8333, 0.1291], ["N", 1.0, 0.3333, 0.1291], ["Ga", 0.1667, 0.6667, 0.1723], ["Ga", 0.3333, 1.0, 0.1723], ["Ga", 0.1667, 0.1667, 0.1723], ["Ga", 0.3333, 0.5, 0.1723], ["Ga", 0.5, 0.8333, 0.1723], ["Ga", 0.5, 0.3333, 0.1723], ["Ga", 0.6667, 0.6667, 0.1723], ["Ga", 0.8333, 1.0, 0.1723], ["Ga", 0.6667, 0.1667, 0.1723], ["Ga", 0.8333, 0.5, 0.1723], ["Ga", 0.0, 0.8333, 0.1723], ["Ga", 1.0, 0.3333, 0.1723], ["N", 0.0, 0.5, 0.1865], ["N", 0.1667, 0.8333, 0.1865], ["N", 0.0, 0.0, 0.1865], ["N", 0.1667, 0.3333, 0.1865], ["N", 0.3333, 0.6667, 0.1865], ["N", 0.3333, 0.1667, 0.1865], ["N", 0.5, 0.5, 0.1865], ["N", 0.6667, 0.8333, 0.1865], ["N", 0.5, 0.0, 0.1865], ["N", 0.6667, 0.3333, 0.1865], ["N", 0.8333, 0.6667, 0.1865], ["N", 0.8333, 0.1667, 0.1865], ["Ga", 0.0, 0.5, 0.2298], ["Ga", 0.1667, 0.8333, 0.2298], ["Ga", 0.0, 0.0, 0.2298], ["Ga", 0.1667, 0.3333, 0.2298], ["Ga", 0.3333, 0.6667, 0.2298], ["Ga", 0.3333, 0.1667, 0.2298], ["Ga", 0.5, 0.5, 0.2298], ["Ga", 0.6667, 0.8333, 0.2298], ["Ga", 0.5, 0.0, 0.2298], ["Ga", 0.6667, 0.3333, 0.2298], ["Ga", 0.8333, 0.6667, 0.2298], ["Ga", 0.8333, 0.1667, 0.2298], ["N", 0.1667, 0.6667, 0.2439], ["N", 0.3333, 1.0, 0.2439], ["N", 0.1667, 0.1667, 0.2439], ["N", 0.3333, 0.5, 0.2439], ["N", 0.5, 0.8333, 0.2439], ["N", 0.5, 0.3333, 0.2439], ["N", 0.6667, 0.6667, 0.2439], ["N", 0.8333, 1.0, 0.2439], ["N", 0.6667, 0.1667, 0.2439], ["N", 0.8333, 0.5, 0.2439], ["N", 0.0, 0.8333, 0.2439], ["N", 1.0, 0.3333, 0.2439], ["H", 0.3333, 1.0, 0.2665], ["H", 0.1667, 0.1667, 0.2665], ["H", 0.3333, 0.5, 0.2665], ["H", 0.5, 0.8333, 0.2665], ["H", 0.6667, 0.6667, 0.2665], ["H", 0.6667, 0.1667, 0.2665], ["H", 0.8333, 0.5, 0.2665], ["H", 0.0, 0.8333, 0.2665], ["H", 1.0, 0.3333, 0.2665], ["O", 0.4245, 0.1325, 0.7742], ["Ta", 0.6226, 0.6418, 0.686], ["Ta", 0.3179, 0.878, 0.9324], ["Ta", 0.5244, 0.3402, 0.9325], ["Ho", 0.9811, 0.2434, 0.7481], ["Ho", 0.9737, 0.2405, 0.8743], ["O", 0.2274, 0.988, 0.9186], ["Ho", 0.6068, 0.117, 0.7523], ["O", 0.1438, 0.8112, 0.9594], ["O", 0.6312, 0.3155, 0.6625], ["O", 0.9197, 0.0582, 0.7173], ["Ho", 0.2033, 0.5242, 0.6838], ["Ta", 0.8617, 0.0556, 0.8128], ["O", 0.7772, 0.0691, 0.7749], ["O", 0.7936, 0.8726, 0.826], ["O", 0.4226, 0.9552, 0.8362], ["O", 0.2288, 0.4218, 0.861], ["O", 0.2101, 0.636, 0.8266], ["O", 0.3435, 0.8123, 0.7751], ["O", 0.1831, 0.3111, 0.9559], ["Ho", 0.1962, 0.372, 0.8092], ["O", 0.0151, 0.4775, 0.9601], ["O", 0.0384, 0.4188, 0.9037], ["O", 0.1509, 0.3619, 0.7165], ["O", 0.769, 0.7277, 0.7154], ["O", 0.787, 0.2272, 0.7211], ["O", 0.5477, 0.9986, 0.6603], ["O", 0.7565, 0.8253, 0.9126], ["O", 0.9204, 0.6352, 0.8963], ["O", 0.3294, 0.1741, 0.6612], ["Ho", 0.3658, 0.4145, 0.7411], ["O", 0.4861, 0.1191, 0.7094], ["O", 0.7842, 0.713, 0.7762], ["Ho", 0.2083, 0.5232, 0.9351], ["O", 0.5187, 0.49, 0.9601], ["O", 0.1729, 0.8371, 0.6634], ["Ho", 0.6607, 0.9806, 0.9314], ["O", 0.5308, 0.4531, 0.7806], ["O", 0.3221, 0.5526, 0.7691], ["O", 0.0457, 0.0135, 0.958], ["O", 0.7727, 0.1496, 0.8989], ["O", 0.6159, 0.7958, 0.9624], ["O", 0.5567, 0.912, 0.7256], ["Ho", 0.3663, 0.8816, 0.6872], ["O", 0.8054, 0.6914, 0.9583], ["Ta", 0.4253, 0.7321, 0.7511], ["Ta", 0.4962, 0.2835, 0.8015], ["O", 0.1152, 0.7989, 0.8439], ["O", 0.4962, 0.4888, 0.6616], ["Ta", 0.4718, 0.2597, 0.6906], ["O", 0.0194, 0.509, 0.6613], ["O", 0.8922, 0.4181, 0.8558], ["O", 0.6674, 0.3437, 0.9595], ["O", 0.7886, 0.6407, 0.6627], ["O", 0.9955, 0.3359, 0.7921], ["O", 0.7818, 0.5979, 0.8294], ["Ho", 0.987, 0.8107, 0.9273], ["O", 0.5799, 0.4345, 0.7132], ["O", 0.477, 0.6226, 0.715], ["Ho", 0.8395, 0.3362, 0.9312], ["O", 0.6124, 0.2818, 0.9026], ["Ta", 0.1894, 0.1594, 0.932], ["Ho", 0.7551, 0.5374, 0.7513], ["O", 0.8037, 0.1568, 0.959], ["Ho", 0.1243, 0.1722, 0.6876], ["Ho", 0.1135, 0.7171, 0.7504], ["Ta", 0.4165, 0.5322, 0.8718], ["Ho", 0.5909, 0.1066, 0.8667], ["Ho", 0.7915, 0.8827, 0.7514], ["O", 0.4762, 0.953, 0.9043], ["O", 0.1603, 0.8751, 0.789], ["Ho", 0.1929, 0.064, 0.7638], ["O", 0.8457, 0.2083, 0.6612], ["O", 0.9475, 0.5957, 0.7814], ["Ho", 0.9816, 0.7914, 0.6888], ["O", 0.1848, 0.2606, 0.7673], ["O", 0.9742, 0.9936, 0.7823], ["O", 0.5822, 0.7736, 0.7743], ["O", 0.4822, 0.9906, 0.9592], ["O", 0.6586, 0.8045, 0.6644], ["O", 0.6884, 0.3276, 0.7742], ["O", 0.6323, 0.5203, 0.911], ["Ho", 0.0786, 0.6079, 0.8718], ["O", 0.3241, 0.2452, 0.8142], ["O", 0.4771, 0.6775, 0.8464], ["Ta", 0.639, 0.6728, 0.9353], ["Ho", 0.9503, 0.7906, 0.811], ["O", 0.3694, 0.1986, 0.9592], ["Ho", 0.833, 0.3881, 0.6867], ["Ta", 0.2629, 0.8206, 0.8182], ["O", 0.3254, 0.717, 0.9598], ["Ho", 0.8554, 0.4055, 0.8087], ["O", 0.2247, 0.7147, 0.9087], ["O", 0.7687, 0.1185, 0.838], ["O", 0.929, 0.5816, 0.7176], ["O", 0.1139, 0.8947, 0.7283], ["O", 0.0328, 0.1708, 0.832], ["O", 0.9963, 0.9779, 0.6627], ["Ho", 0.7312, 0.0304, 0.6886], ["O", 0.449, 0.609, 0.9119], ["O", 0.5224, 0.4695, 0.8521], ["O", 0.3496, 0.7038, 0.6595], ["O", 0.3582, 0.3008, 0.91], ["Ho", 0.7264, 0.4809, 0.87], ["O", 0.3088, 0.2193, 0.7167], ["O", 0.6092, 0.2794, 0.8335], ["Ho", 0.618, 0.6507, 0.8133], ["O", 0.1772, 0.3426, 0.6582], ["O", 0.2692, 0.7003, 0.7201], ["O", 0.0671, 0.1391, 0.9027]]}, "structure_after_r2scan": {"lattice_angstrom": [[9.567, 5.524, 0.0], [-9.567, 5.524, 0.0], [0.0, 0.0, 45.21]], "sites_fractional": [["Ga", 0.0054, 0.5001, 0.6211], ["Ga", 0.1685, 0.831, 0.6231], ["Ga", 0.9984, 0.9927, 0.6227], ["Ga", 0.1679, 0.3322, 0.6191], ["Ga", 0.3375, 0.6714, 0.6203], ["Ga", 0.332, 0.1635, 0.6201], ["Ga", 0.4964, 0.4952, 0.6207], ["Ga", 0.6646, 0.8284, 0.6219], ["Ga", 0.5104, 0.0001, 0.6215], ["Ga", 0.6614, 0.3286, 0.621], ["Ga", 0.8265, 0.6594, 0.6222], ["Ga", 0.8374, 0.173, 0.6217], ["N", 0.1682, 0.6675, 0.6065], ["N", 0.3376, 0.9977, 0.6081], ["N", 0.1639, 0.1607, 0.6067], ["N", 0.3351, 0.5018, 0.6063], ["N", 0.505, 0.8333, 0.6059], ["N", 0.4981, 0.3309, 0.6063], ["N", 0.6642, 0.6635, 0.6069], ["N", 0.8325, 0.9987, 0.6089], ["N", 0.6696, 0.1686, 0.6064], ["N", 0.8325, 0.4957, 0.6082], ["N", 0.9978, 0.8261, 0.608], ["N", 0.0022, 0.334, 0.6057], ["Ga", 0.1668, 0.6671, 0.5635], ["Ga", 0.3339, 0.9991, 0.5641], ["Ga", 0.1659, 0.1654, 0.5634], ["Ga", 0.3339, 0.5008, 0.5632], ["Ga", 0.5009, 0.8334, 0.5631], ["Ga", 0.4999, 0.3332, 0.5631], ["Ga", 0.6665, 0.6666, 0.5635], ["Ga", 0.8332, 0.9999, 0.5644], ["Ga", 0.667, 0.1668, 0.5634], ["Ga", 0.8334, 0.4996, 0.5641], ["Ga", 0.9999, 0.8322, 0.5642], ["Ga", 0.9999, 0.3335, 0.5631], ["N", 0.0, 0.5, 0.549], ["N", 0.1667, 0.8333, 0.549], ["N", 0.0, 0.0, 0.549], ["N", 0.1667, 0.3333, 0.549], ["N", 0.3333, 0.6667, 0.549], ["N", 0.3333, 0.1667, 0.549], ["N", 0.5, 0.5, 0.549], ["N", 0.6667, 0.8333, 0.549], ["N", 0.5, 0.0, 0.549], ["N", 0.6667, 0.3333, 0.549], ["N", 0.8333, 0.6667, 0.549], ["N", 0.8333, 0.1667, 0.549], ["Ga", 0.0, 0.5, 0.5057], ["Ga", 0.1667, 0.8333, 0.5057], ["Ga", 0.0, 0.0, 0.5057], ["Ga", 0.1667, 0.3333, 0.5057], ["Ga", 0.3333, 0.6667, 0.5057], ["Ga", 0.3333, 0.1667, 0.5057], ["Ga", 0.5, 0.5, 0.5057], ["Ga", 0.6667, 0.8333, 0.5057], ["Ga", 0.5, 0.0, 0.5057], ["Ga", 0.6667, 0.3333, 0.5057], ["Ga", 0.8333, 0.6667, 0.5057], ["Ga", 0.8333, 0.1667, 0.5057], ["N", 0.1667, 0.6667, 0.4916], ["N", 0.3333, 1.0, 0.4916], ["N", 0.1667, 0.1667, 0.4916], ["N", 0.3333, 0.5, 0.4916], ["N", 0.5, 0.8333, 0.4916], ["N", 0.5, 0.3333, 0.4916], ["N", 0.6667, 0.6667, 0.4916], ["N", 0.8333, 1.0, 0.4916], ["N", 0.6667, 0.1667, 0.4916], ["N", 0.8333, 0.5, 0.4916], ["N", 0.0, 0.8333, 0.4916], ["N", 1.0, 0.3333, 0.4916], ["Ga", 0.1667, 0.6667, 0.4483], ["Ga", 0.3333, 1.0, 0.4483], ["Ga", 0.1667, 0.1667, 0.4483], ["Ga", 0.3333, 0.5, 0.4483], ["Ga", 0.5, 0.8333, 0.4483], ["Ga", 0.5, 0.3333, 0.4483], ["Ga", 0.6667, 0.6667, 0.4483], ["Ga", 0.8333, 1.0, 0.4483], ["Ga", 0.6667, 0.1667, 0.4483], ["Ga", 0.8333, 0.5, 0.4483], ["Ga", 0.0, 0.8333, 0.4483], ["Ga", 1.0, 0.3333, 0.4483], ["N", 0.0, 0.5, 0.4341], ["N", 0.1667, 0.8333, 0.4341], ["N", 0.0, 0.0, 0.4341], ["N", 0.1667, 0.3333, 0.4341], ["N", 0.3333, 0.6667, 0.4341], ["N", 0.3333, 0.1667, 0.4341], ["N", 0.5, 0.5, 0.4341], ["N", 0.6667, 0.8333, 0.4341], ["N", 0.5, 0.0, 0.4341], ["N", 0.6667, 0.3333, 0.4341], ["N", 0.8333, 0.6667, 0.4341], ["N", 0.8333, 0.1667, 0.4341], ["Ga", 0.0, 0.5, 0.3908], ["Ga", 0.1667, 0.8333, 0.3908], ["Ga", 0.0, 0.0, 0.3908], ["Ga", 0.1667, 0.3333, 0.3908], ["Ga", 0.3333, 0.6667, 0.3908], ["Ga", 0.3333, 0.1667, 0.3908], ["Ga", 0.5, 0.5, 0.3908], ["Ga", 0.6667, 0.8333, 0.3908], ["Ga", 0.5, 0.0, 0.3908], ["Ga", 0.6667, 0.3333, 0.3908], ["Ga", 0.8333, 0.6667, 0.3908], ["Ga", 0.8333, 0.1667, 0.3908], ["N", 0.1667, 0.6667, 0.3767], ["N", 0.3333, 1.0, 0.3767], ["N", 0.1667, 0.1667, 0.3767], ["N", 0.3333, 0.5, 0.3767], ["N", 0.5, 0.8333, 0.3767], ["N", 0.5, 0.3333, 0.3767], ["N", 0.6667, 0.6667, 0.3767], ["N", 0.8333, 1.0, 0.3767], ["N", 0.6667, 0.1667, 0.3767], ["N", 0.8333, 0.5, 0.3767], ["N", 0.0, 0.8333, 0.3767], ["N", 1.0, 0.3333, 0.3767], ["H", 0.3333, 1.0, 0.3541], ["H", 0.1667, 0.1667, 0.3541], ["H", 0.3333, 0.5, 0.3541], ["H", 0.5, 0.8333, 0.3541], ["H", 0.6667, 0.6667, 0.3541], ["H", 0.6667, 0.1667, 0.3541], ["H", 0.8333, 0.5, 0.3541], ["H", 0.0, 0.8333, 0.3541], ["H", 1.0, 0.3333, 0.3541], ["Ga", 0.0058, 0.5009, 0.9991], ["Ga", 0.1609, 0.8298, 0.0004], ["Ga", 0.0046, 0.0014, 0.9987], ["Ga", 0.1671, 0.3293, 0.9973], ["Ga", 0.3351, 0.6798, 0.999], ["Ga", 0.3389, 0.17, 0.9998], ["Ga", 0.5003, 0.4989, 1.0], ["Ga", 0.6641, 0.833, 0.0009], ["Ga", 0.4971, 0.0022, 0.0008], ["Ga", 0.6685, 0.3362, 0.9995], ["Ga", 0.8286, 0.667, 0.999], ["Ga", 0.8323, 0.1704, 0.9988], ["N", 0.1662, 0.6676, 0.015], ["N", 0.329, 0.9997, 0.014], ["N", 0.1706, 0.1681, 0.0136], ["N", 0.3328, 0.5042, 0.0111], ["N", 0.5021, 0.8383, 0.0149], ["N", 0.5026, 0.3356, 0.0146], ["N", 0.6638, 0.6667, 0.0144], ["N", 0.8352, 0.0016, 0.0121], ["N", 0.665, 0.1689, 0.0142], ["N", 0.8368, 0.5032, 0.0127], ["N", 0.9953, 0.8322, 0.0138], ["N", 0.0027, 0.3312, 0.0135], ["Ga", 0.1664, 0.6665, 0.0575], ["Ga", 0.3325, 0.0, 0.0573], ["Ga", 0.1673, 0.1672, 0.0569], ["Ga", 0.3327, 0.5006, 0.0561], ["Ga", 0.4999, 0.8337, 0.0577], ["Ga", 0.5006, 0.3335, 0.0575], ["Ga", 0.6665, 0.6666, 0.0575], ["Ga", 0.8341, 0.0007, 0.0565], ["Ga", 0.6666, 0.1672, 0.0572], ["Ga", 0.8343, 0.5007, 0.0566], ["Ga", 0.9992, 0.8331, 0.057], ["Ga", 0.0007, 0.333, 0.0567], ["N", 0.0, 0.5, 0.0716], ["N", 0.1667, 0.8333, 0.0716], ["N", 0.0, 0.0, 0.0716], ["N", 0.1667, 0.3333, 0.0716], ["N", 0.3333, 0.6667, 0.0716], ["N", 0.3333, 0.1667, 0.0716], ["N", 0.5, 0.5, 0.0716], ["N", 0.6667, 0.8333, 0.0716], ["N", 0.5, 0.0, 0.0716], ["N", 0.6667, 0.3333, 0.0716], ["N", 0.8333, 0.6667, 0.0716], ["N", 0.8333, 0.1667, 0.0716], ["Ga", 0.0, 0.5, 0.1149], ["Ga", 0.1667, 0.8333, 0.1149], ["Ga", 0.0, 0.0, 0.1149], ["Ga", 0.1667, 0.3333, 0.1149], ["Ga", 0.3333, 0.6667, 0.1149], ["Ga", 0.3333, 0.1667, 0.1149], ["Ga", 0.5, 0.5, 0.1149], ["Ga", 0.6667, 0.8333, 0.1149], ["Ga", 0.5, 0.0, 0.1149], ["Ga", 0.6667, 0.3333, 0.1149], ["Ga", 0.8333, 0.6667, 0.1149], ["Ga", 0.8333, 0.1667, 0.1149], ["N", 0.1667, 0.6667, 0.1291], ["N", 0.3333, 1.0, 0.1291], ["N", 0.1667, 0.1667, 0.1291], ["N", 0.3333, 0.5, 0.1291], ["N", 0.5, 0.8333, 0.1291], ["N", 0.5, 0.3333, 0.1291], ["N", 0.6667, 0.6667, 0.1291], ["N", 0.8333, 1.0, 0.1291], ["N", 0.6667, 0.1667, 0.1291], ["N", 0.8333, 0.5, 0.1291], ["N", 0.0, 0.8333, 0.1291], ["N", 1.0, 0.3333, 0.1291], ["Ga", 0.1667, 0.6667, 0.1723], ["Ga", 0.3333, 1.0, 0.1723], ["Ga", 0.1667, 0.1667, 0.1723], ["Ga", 0.3333, 0.5, 0.1723], ["Ga", 0.5, 0.8333, 0.1723], ["Ga", 0.5, 0.3333, 0.1723], ["Ga", 0.6667, 0.6667, 0.1723], ["Ga", 0.8333, 1.0, 0.1723], ["Ga", 0.6667, 0.1667, 0.1723], ["Ga", 0.8333, 0.5, 0.1723], ["Ga", 0.0, 0.8333, 0.1723], ["Ga", 1.0, 0.3333, 0.1723], ["N", 0.0, 0.5, 0.1865], ["N", 0.1667, 0.8333, 0.1865], ["N", 0.0, 0.0, 0.1865], ["N", 0.1667, 0.3333, 0.1865], ["N", 0.3333, 0.6667, 0.1865], ["N", 0.3333, 0.1667, 0.1865], ["N", 0.5, 0.5, 0.1865], ["N", 0.6667, 0.8333, 0.1865], ["N", 0.5, 0.0, 0.1865], ["N", 0.6667, 0.3333, 0.1865], ["N", 0.8333, 0.6667, 0.1865], ["N", 0.8333, 0.1667, 0.1865], ["Ga", 0.0, 0.5, 0.2298], ["Ga", 0.1667, 0.8333, 0.2298], ["Ga", 0.0, 0.0, 0.2298], ["Ga", 0.1667, 0.3333, 0.2298], ["Ga", 0.3333, 0.6667, 0.2298], ["Ga", 0.3333, 0.1667, 0.2298], ["Ga", 0.5, 0.5, 0.2298], ["Ga", 0.6667, 0.8333, 0.2298], ["Ga", 0.5, 0.0, 0.2298], ["Ga", 0.6667, 0.3333, 0.2298], ["Ga", 0.8333, 0.6667, 0.2298], ["Ga", 0.8333, 0.1667, 0.2298], ["N", 0.1667, 0.6667, 0.2439], ["N", 0.3333, 1.0, 0.2439], ["N", 0.1667, 0.1667, 0.2439], ["N", 0.3333, 0.5, 0.2439], ["N", 0.5, 0.8333, 0.2439], ["N", 0.5, 0.3333, 0.2439], ["N", 0.6667, 0.6667, 0.2439], ["N", 0.8333, 1.0, 0.2439], ["N", 0.6667, 0.1667, 0.2439], ["N", 0.8333, 0.5, 0.2439], ["N", 0.0, 0.8333, 0.2439], ["N", 1.0, 0.3333, 0.2439], ["H", 0.3333, 1.0, 0.2665], ["H", 0.1667, 0.1667, 0.2665], ["H", 0.3333, 0.5, 0.2665], ["H", 0.5, 0.8333, 0.2665], ["H", 0.6667, 0.6667, 0.2665], ["H", 0.6667, 0.1667, 0.2665], ["H", 0.8333, 0.5, 0.2665], ["H", 0.0, 0.8333, 0.2665], ["H", 1.0, 0.3333, 0.2665], ["O", 0.4294, 0.1223, 0.7731], ["Ta", 0.6263, 0.6394, 0.6871], ["Ta", 0.3135, 0.879, 0.9327], ["Ta", 0.523, 0.3408, 0.9316], ["Ho", 0.99, 0.2273, 0.749], ["Ho", 0.9738, 0.2363, 0.8754], ["O", 0.2219, 0.9894, 0.9189], ["Ho", 0.6103, 0.1097, 0.7512], ["O", 0.1449, 0.8142, 0.96], ["O", 0.6373, 0.3149, 0.6629], ["O", 0.9231, 0.0495, 0.7185], ["Ho", 0.2021, 0.5184, 0.6853], ["Ta", 0.864, 0.0647, 0.8123], ["O", 0.7711, 0.0624, 0.7743], ["O", 0.7807, 0.8761, 0.8226], ["O", 0.4275, 0.9664, 0.8361], ["O", 0.2445, 0.4096, 0.8615], ["O", 0.2231, 0.6506, 0.8314], ["O", 0.3431, 0.8048, 0.777], ["O", 0.185, 0.3127, 0.9557], ["Ho", 0.2015, 0.318, 0.8137], ["O", 0.024, 0.4839, 0.9593], ["O", 0.0473, 0.4227, 0.9021], ["O", 0.1546, 0.3539, 0.7176], ["O", 0.7708, 0.7248, 0.717], ["O", 0.7949, 0.2229, 0.7219], ["O", 0.5486, 0.9915, 0.6609], ["O", 0.7834, 0.8005, 0.9099], ["O", 0.9097, 0.5998, 0.9012], ["O", 0.333, 0.1755, 0.6614], ["Ho", 0.3701, 0.4108, 0.7418], ["O", 0.4929, 0.1182, 0.7092], ["O", 0.8084, 0.7108, 0.7783], ["Ho", 0.2161, 0.5264, 0.9339], ["O", 0.5281, 0.4951, 0.9589], ["O", 0.1746, 0.8336, 0.6642], ["Ho", 0.6546, 0.0018, 0.9335], ["O", 0.5283, 0.4412, 0.7824], ["O", 0.3198, 0.5457, 0.7682], ["O", 0.0447, 0.0122, 0.9583], ["O", 0.7746, 0.1572, 0.8991], ["O", 0.6366, 0.8155, 0.9592], ["O", 0.5534, 0.9074, 0.7256], ["Ho", 0.3678, 0.8742, 0.688], ["O", 0.8048, 0.6842, 0.9582], ["Ta", 0.4234, 0.7248, 0.7519], ["Ta", 0.5021, 0.2723, 0.8014], ["O", 0.1172, 0.8064, 0.8459], ["O", 0.5019, 0.487, 0.6621], ["Ta", 0.4764, 0.2585, 0.691], ["O", 0.0199, 0.5013, 0.6621], ["O", 0.8971, 0.4256, 0.8539], ["O", 0.6697, 0.3489, 0.9582], ["O", 0.7937, 0.6429, 0.6633], ["O", 0.9934, 0.2869, 0.7966], ["O", 0.7915, 0.6323, 0.8351], ["Ho", 0.9775, 0.7937, 0.9267], ["O", 0.5842, 0.431, 0.7143], ["O", 0.4766, 0.6172, 0.7148], ["Ho", 0.8513, 0.3595, 0.9292], ["O", 0.6096, 0.2819, 0.9017], ["Ta", 0.1846, 0.1534, 0.9319], ["Ho", 0.765, 0.5288, 0.7531], ["O", 0.8052, 0.1758, 0.9589], ["Ho", 0.1305, 0.1701, 0.6879], ["Ho", 0.1114, 0.7071, 0.7518], ["Ta", 0.4303, 0.5085, 0.8745], ["Ho", 0.5935, 0.1104, 0.8672], ["Ho", 0.7968, 0.8735, 0.7536], ["O", 0.4744, 0.9619, 0.9049], ["O", 0.1492, 0.8617, 0.7897], ["Ho", 0.2021, 0.056, 0.7636], ["O", 0.8445, 0.2011, 0.6621], ["O", 0.9475, 0.5507, 0.7795], ["Ho", 0.9845, 0.789, 0.69], ["O", 0.1971, 0.2524, 0.7676], ["O", 0.9813, 0.0044, 0.7826], ["O", 0.5846, 0.7559, 0.7729], ["O", 0.479, 0.9942, 0.9601], ["O", 0.6614, 0.8028, 0.6654], ["O", 0.6845, 0.3159, 0.7754], ["O", 0.6107, 0.5148, 0.9057], ["Ho", 0.0801, 0.6081, 0.8715], ["O", 0.3175, 0.2018, 0.8135], ["O", 0.4977, 0.6643, 0.8518], ["Ta", 0.6408, 0.6755, 0.9335], ["Ho", 0.9567, 0.8182, 0.8157], ["O", 0.3711, 0.2011, 0.9585], ["Ho", 0.8349, 0.3813, 0.6876], ["Ta", 0.265, 0.8256, 0.8197], ["O", 0.329, 0.7186, 0.9593], ["Ho", 0.8559, 0.3703, 0.8083], ["O", 0.2206, 0.7179, 0.9091], ["O", 0.7763, 0.1325, 0.8381], ["O", 0.9291, 0.5789, 0.7178], ["O", 0.1177, 0.8872, 0.7292], ["O", 0.0299, 0.1421, 0.8368], ["O", 0.0005, 0.9766, 0.6634], ["Ho", 0.7334, 0.024, 0.6897], ["O", 0.4515, 0.6135, 0.9134], ["O", 0.5177, 0.4431, 0.8477], ["O", 0.3468, 0.6969, 0.6605], ["O", 0.3537, 0.3029, 0.9095], ["Ho", 0.7289, 0.4774, 0.8681], ["O", 0.3127, 0.2154, 0.717], ["O", 0.622, 0.2787, 0.8332], ["Ho", 0.6198, 0.6453, 0.8145], ["O", 0.1781, 0.3401, 0.6591], ["O", 0.2674, 0.6944, 0.7212], ["O", 0.0612, 0.1368, 0.9034]]}, "definitions": "The barrier for holes is the channel's valence edge less the insulator's, and that for electrons is the insulator's conduction edge less the channel's. By our own rule, the glass's valence edge passes over one filled level for every 20 anions, which in oxides usually puts it 0.2 to 0.7 eV under the highest, and with nitrogen can put it further. Its conduction edge passes over up to as many empty levels that are spread over fewer than ten atoms.", "run_times": ["r²SCAN and HSE06 on the channel's crystal in our DFT code (4 atoms): 11 s on 16 vCPUs (Intel Xeon).", "melt, quench and vibrations of the glass with PET-MAD, 6 runs (95 atoms): 1,827 to 1,907 s each on 4 vCPUs (AMD EPYC).", "r²SCAN relaxation of the glass in our DFT code, 6 runs (95 atoms): 103 to 598 s each on 16 vCPUs (AMD EPYC).", "levels of the glass in our DFT code, once with HSE06 and twice with dielectric-dependent PBE0, 6 runs (95 atoms): 207 to 459 s each on 16 vCPUs (AMD EPYC, Intel Xeon).", "melt and quench of the insulator on the channel with PET-MAD, 10 runs (278 atoms): 1,091 to 1,837 s each on 16 vCPUs (AMD EPYC, Intel Xeon).", "r²SCAN relaxation of the stack in our DFT code, 10 runs (368 atoms): 366 to 1,556 s each on 16 vCPUs (AMD EPYC, Intel Xeon)."]}